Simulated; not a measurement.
{"formula": "AuSe", "space_group": "C2/m", "property": "surface energy and work function", "of": {"face": "(0 0 1)", "termination": "half a plane of Au, with Se at 1.64 Å beneath it as cut"}, "method": {"name": "r²SCAN+rVV10 on a slab", "program": "dft", "known_error": "In our r²SCAN tests, work functions were 0.2 eV too low on average and up to 0.7 (37 faces of 16 crystals), and five elements' mean surface energies within 21% of measurement; compounds' are untested."}, "notes": ["The surface stress is rough: in our test on one face of a metal, it went from 0.8 to 1.9 N/m with the mesh and the thickness.", "Layers, chains or molecules can stay where the learned potential left them, with forces under the limit, so the outer atoms' moves are unsure.", "The cut leaves half of one plane on each side, and a face that ends in a whole plane can have very different values.", "The cut breaks 6.5 Au–Se (2.43 Å) bonds per nm², besides 13.0 Au–Se (3.42 Å) contacts, for the two new faces together.", "The slab is bare and stoichiometric. A learned potential (PET-OMat) chose its cut and starting positions, from which r²SCAN+rVV10 relaxed it, with its middle held. A reconstruction may have been missed, and no other thickness was tried.", "The values leave out spin–orbit coupling."], "caution": "Some of these results are doubtful; see the notes after them.", "values": {"surface_energy_J_per_m2": 0.51, "work_function_eV": null, "tensile_surface_stress_averaged_over_directions_N_per_m": 0.0, "outer_atoms_move_out_from_slab_middle_A": {"Au": -1.1}}, "structure": {"cell": {"a": 8.332, "b": 3.685, "c": 6.345, "beta": 105.82}, "sites": [["Au", "2a", 0, 0, 0], ["Au", "2d", 0, 0.5, 0.5], ["Se", "4i", 0.1594, 0, 0.7312]], "relaxed_in": "r²SCAN+rVV10", "starting_structure": "a measured one from the Crystallography Open Database", "slab": {"atoms": 24, "thickness_A": 18.3, "surface_cell": {"a": 4.56, "b": 7.37, "gamma": 66.1}}}, "ground_state": {"method": "r²SCAN+rVV10", "program": "dft", "energy_above_hull_meV_per_atom": 0, "magnetic_order": "none"}, "notes_on_the_results": {"notes": ["The crystal has next to no gap, but the slab has one of 0.24 eV, and its Fermi level is taken at the middle of that. So its levels are unreliable, and aren't given as values.", "Relaxing forms new Au–Se bonds of 2.42 Å in place of severed ones.", "It moves Au atoms by up to 2.1 Å, so the values are of a face that has rearranged, and may no longer end as it was cut.", "The remaining notes are on the crystal's structure and ground state.", "The ground state's bands, in r²SCAN+rVV10, touch or overlap only slightly, and that functional can close a real gap."]}, "run_times": {"this_property": ["The learned potential PET-OMat, first guess at the structure, which DFT may not use (4 atoms): 8 s on 4 vCPUs (Intel Xeon).", "The learned potential PET-OMat, screening and relaxations of candidate slabs, 2 runs (at most 112 atoms): 40 s (1 face) and 2.4 min (14 faces) on 16 vCPUs (Intel Xeon).", "r²SCAN+rVV10 relaxation in a fixed cell, 2 runs (cell with vacuum): 21 s (16 atoms, 60 k-points, 4 steps) and 83 s (24 atoms, 40 k-points, 8 steps) on 16 vCPUs (AMD EPYC).", "r²SCAN+rVV10 single point, 4 runs: from 21 s (16 atoms, 135 k-points, cell with vacuum) to 70 s (24 atoms, 96 k-points, cell with vacuum) on 16 vCPUs (AMD EPYC), summing to 2.6 min.", "r²SCAN+rVV10 single point with band energies, 2 runs (cell with vacuum): 29 s (16 atoms, 135 k-points, bands at 26 k-points) and 71 s (24 atoms, 96 k-points, bands at 29 k-points) on 16 vCPUs (AMD EPYC).", "Together these used 2.4 vCPU-hours.", "These runs were for 2 cuts of its faces together."]}}